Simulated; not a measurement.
{"material": "amorphous SiO₂/largely crystalline HfO₂ with an oxide layer of Gd, at 3.6×10¹⁴ cations/cm²", "family": "thinner and thicker dipole layers between amorphous silica and largely crystalline hafnia", "design": {"dopant": "Gd", "codopant": null, "share": 50, "cations": 4}, "added_cations_1e14_per_cm2": {"Gd": 3.63}, "method": "Learned potentials made this structure. NEP89 quenched the two films, and PET-MAD relaxed them, and then, with every mass set to 25 u, melted the middle of the stack at 5000 K, held it at 3200 K for 4.5 ps, cooled it to 1400 K in 9 ps and then to 100 K, and relaxed it. r²SCAN in VASP at 420 eV (PAW, Γ point, dipole correction) then relaxed it for up to 12 steps, towards 0.12 eV/Å. Atoms tagged 0 stayed where the potentials put them, and those tagged 2 moved as one body. A threshold shift is the vacuum step of a blank, which is the same stack with a layer of HfO₂, less this stack's. The learned potential is poor for open 4f shells, so it melted Y in place of Gd, and only the DFT relaxation tells the two apart. There Gd is trivalent, with its 4f electrons held in the core, so their levels are left out of the gap. Our DFT code has no PAW file of Eu, Gd or Yb with 4f in the core, so VASP calculated these cells. The undoped ones are our DFT code's. The blank's layer has as many cations as this one. What HSE06 adds to the blank is taken from a blank with eight. No cell was tested for whether bonds still join the silica to the hafnia.", "check_against_measurements": "At this dose the method failed its check. With La, Al and Y, mean shifts from the blank were 0.165 V off, where predicting no shift gives 0.166, though the three came out in the measured order. From the stack with no layer, which wasn't the check's zero, they were 0.05 V off. The measured values were interpolated or scaled from other doses, and the other elements and quantities are unchecked at this one. Measured with Gd alone, in other stacks: about −0.35 V from a cap of unknown dose, though +0.11 V without the gate's silicon overlayer (Caraveo-Frescas et al., Applied Physics Letters, 2012).", "limits": "There is no silicon channel, gate metal or fixed charge, and the layer was put at the interface by hand. The potentials have no explicit long-range electrostatics. PET-MAD's energies favour large dipoles more than r²SCAN's do, so it probably exaggerates differences between layers. The slab's free faces can set its gap. The melt's height is fixed by an assumed volume for each oxide, which the added thickness mostly repeats.", "note": "This is one small glass. Its step scatters from glass to glass by 0.6 to 1.2 V, depending on the layer, so only the mean of many is a prediction. A state's shares are of its weight inside VASP's PAW spheres, and another division would give other shares.", "zero_of_the_shifts": "The blank only adds HfO₂ to HfO₂, which should shift nothing, yet its vacuum step lies 0.21 ± 0.05 V from that of the stack with no layer, for an unknown cause. So the zero of these shifts is unsure by about that much, and those from the blank were mostly more negative than the measured ones.", "threshold_shift_of_all_cells_V": {"mean": -0.266, "standard_error": 0.08, "cells": 127, "mean_from_the_stack_with_no_layer": -0.051}, "r2SCAN": {"vacuum_step_hafnia_less_silica_eV": -1.82, "slab_gap_eV": 3.818, "highest_filled_state_shares": {"O": 0.89, "Si": 0.0, "Hf": 0.11, "Gd": 0.0}, "lowest_empty_state_shares": {"O": 0.18, "Si": 0.0, "Hf": 0.78, "Gd": 0.04}, "threshold_shift_V": -0.171, "largest_force_left_eV_per_angstrom": 0.287, "dopants": {"Gd": {"effective_coordination_number": 5.88, "oxygen_bond_angstrom": 2.327, "share_of_its_oxygens_on_Si": 0.42, "share_of_its_oxygens_on_Hf": 0.88}}, "Si_O_Si_bridges": 40, "oxygens_on_one_Si": 17, "O_O_bonds": 0}, "structure_from_the_learned_potentials": {"cell_angstrom": [10.5, 10.5, 28.0], "elements": "O O O Si O O O Si Si Si O O O O Si O O O O O O O O O O Si Si O O O Si Si O Si O O Si O O O Si Si Si O Si O O Si O O O O O O O O Si O Si O O Si Si O Si O Si Si O Si O O O Hf O O Hf O O Hf O O O Hf O O Hf Hf Hf O O Hf Hf O O O Hf Hf O O O O O O O Hf O Hf Hf Hf O O O O O O O Hf O O Hf O O Hf O Hf O O O Hf Hf O Hf O O O O O O O O Hf Hf O Gd O Gd Gd O Gd O O O O", "tags": "1001110110101101100000101001101011100010000010100111001000101100001101112212211111121222211122112122221221111212122211112211211111112121122221211111111111", "positions_angstrom": [[6.919, 9.517, 12.658], [8.244, 7.063, 5.318], [1.873, 1.411, 7.137], [3.597, 5.492, 11.138], [5.784, 6.172, 14.7], [2.439, 6.229, 10.295], [1.326, 9.439, 7.406], [6.651, 5.684, 11.004], [9.805, 2.692, 9.776], [7.905, 9.722, 8.613], [8.382, 2.699, 13.318], [9.821, 8.393, 6.596], [7.032, 4.175, 11.646], [0.229, 0.58, 13.111], [4.308, 3.884, 6.526], [8.452, 6.697, 14.473], [5.941, 2.939, 9.825], [9.495, 9.501, 8.943], [7.973, 9.884, 5.402], [5.726, 4.216, 5.803], [7.394, 2.097, 5.67], [3.8, 10.243, 7.631], [7.558, 6.179, 17.192], [7.485, 3.846, 7.719], [7.415, 5.823, 9.581], [7.238, 3.66, 6.106], [0.405, 1.994, 6.886], [0.386, 2.357, 10.951], [5.557, 3.615, 14.146], [1.698, 5.361, 7.873], [3.042, 10.047, 11.25], [2.68, 9.256, 8.254], [3.599, 3.915, 10.709], [9.802, 7.512, 14.866], [8.39, 2.103, 10.302], [7.784, 0.582, 7.732], [1.443, 4.853, 6.342], [3.001, 4.612, 5.832], [6.51, 1.327, 11.796], [8.394, 4.509, 5.328], [8.338, 4.94, 8.577], [3.43, 1.327, 7.527], [1.965, 6.646, 8.812], [0.536, 7.417, 8.869], [6.254, 10.242, 11.352], [4.382, 4.26, 8.13], [9.483, 4.269, 9.543], [0.031, 8.687, 7.999], [7.431, 8.528, 7.575], [2.435, 9.735, 9.776], [2.466, 0.981, 11.769], [4.674, 10.04, 11.169], [0.649, 3.451, 6.25], [0.347, 5.81, 5.539], [7.025, 9.833, 9.973], [4.195, 2.248, 6.439], [9.213, 5.822, 5.854], [9.158, 5.789, 7.481], [7.035, 2.648, 10.978], [9.852, 1.128, 6.006], [2.521, 8.884, 12.213], [1.102, 1.708, 12.277], [8.248, 0.815, 6.178], [3.086, 7.684, 8.193], [8.273, 8.459, 6.159], [10.147, 2.132, 8.282], [1.743, 2.861, 15.059], [4.424, 3.296, 9.444], [3.798, 1.894, 8.999], [8.604, 2.304, 16.672], [3.365, 5.812, 12.736], [5.085, 5.961, 10.694], [9.265, 0.942, 20.406], [5.341, 9.779, 21.107], [8.063, 1.936, 18.148], [4.067, 2.636, 22.305], [5.54, 6.1, 20.794], [1.447, 9.307, 18.252], [9.698, 7.814, 20.051], [5.656, 6.758, 16.795], [4.616, 8.551, 14.123], [3.357, 3.096, 15.126], [3.921, 0.806, 16.752], [2.961, 7.662, 22.051], [6.555, 8.421, 15.864], [1.173, 4.312, 20.612], [5.434, 2.566, 20.764], [7.895, 0.9, 21.943], [0.503, 6.308, 20.594], [1.404, 1.442, 15.823], [6.444, 0.398, 16.722], [6.628, 7.822, 13.865], [2.721, 4.315, 21.914], [3.522, 9.617, 22.5], [8.98, 3.761, 20.129], [4.091, 8.224, 17.028], [0.102, 2.51, 20.871], [0.32, 10.444, 14.955], [6.14, 8.048, 21.596], [6.989, 5.887, 22.292], [3.927, 4.219, 20.269], [6.455, 4.285, 20.388], [1.877, 9.092, 15.313], [8.855, 9.42, 21.905], [1.266, 8.257, 21.142], [0.731, 4.134, 17.79], [0.549, 2.336, 18.822], [5.206, 2.3, 15.968], [3.934, 4.495, 18.28], [8.116, 7.521, 21.466], [1.027, 4.092, 15.782], [9.263, 2.569, 22.424], [2.586, 3.174, 17.784], [1.59, 2.645, 22.477], [1.691, 6.071, 22.356], [1.245, 0.653, 20.936], [5.422, 0.878, 14.554], [2.118, 7.742, 17.094], [5.26, 6.038, 18.67], [2.936, 6.487, 15.371], [10.352, 9.75, 20.343], [3.994, 7.689, 20.393], [9.34, 9.105, 14.721], [4.12, 4.942, 14.529], [6.278, 10.456, 22.682], [2.507, 7.747, 13.815], [7.548, 6.688, 19.735], [10.305, 7.375, 16.469], [4.86, 4.792, 16.486], [4.922, 9.769, 15.812], [7.27, 0.039, 18.468], [5.992, 9.286, 19.196], [8.027, 4.213, 21.79], [8.912, 9.394, 18.42], [6.558, 0.838, 20.378], [10.187, 5.764, 18.696], [9.239, 1.118, 15.763], [6.788, 2.652, 22.273], [9.419, 5.945, 21.802], [3.944, 0.84, 20.429], [4.146, 5.928, 22.314], [8.94, 7.31, 18.157], [2.82, 1.036, 22.075], [5.417, 2.978, 18.356], [7.558, 4.473, 14.022], [0.562, 7.225, 13.892], [7.595, 0.956, 14.004], [7.538, 4.232, 18.459], [2.23, 5.9, 18.07], [2.258, 0.977, 18.119], [7.032, 6.612, 12.246], [9.344, 3.711, 17.011], [1.42, 2.81, 13.442], [7.267, 2.871, 15.862]]}, "structure_after_r2SCAN": {"cell_angstrom": [10.5, 10.5, 28.0], "elements": "O O O Si O O O Si Si Si O O O O Si O O O O O O O O O O Si Si O O O Si Si O Si O O Si O O O Si Si Si O Si O O Si O O O O O O O O Si O Si O O Si Si O Si O Si Si O Si O O O Hf O O Hf O O Hf O O O Hf O O Hf Hf Hf O O Hf Hf O O O Hf Hf O O O O O O O Hf O Hf Hf Hf O O O O O O O Hf O O Hf O O Hf O Hf O O O Hf Hf O Hf O O O O O O O O Hf Hf O Gd O Gd Gd O Gd O O O O", "tags": "1001110110101101100000101001101011100010000010100111001000101100001101112212211111121222211122112122221221111212122211112211211111112121122221211111111111", "positions_angstrom": [[6.807, 9.47, 12.594], [8.244, 7.063, 5.318], [1.873, 1.411, 7.137], [3.552, 5.451, 11.036], [5.734, 6.024, 14.435], [2.369, 6.239, 10.306], [1.326, 9.439, 7.406], [6.588, 5.779, 10.841], [9.739, 2.689, 9.742], [7.905, 9.722, 8.613], [7.991, 2.612, 12.74], [9.821, 8.393, 6.596], [7.06, 4.402, 11.621], [0.207, 0.518, 12.894], [4.308, 3.884, 6.526], [8.397, 6.566, 14.19], [5.941, 3.043, 10.027], [9.495, 9.501, 8.943], [7.973, 9.884, 5.402], [5.726, 4.216, 5.803], [7.394, 2.097, 5.67], [3.8, 10.243, 7.631], [7.468, 5.972, 16.812], [7.485, 3.846, 7.719], [7.379, 5.898, 9.45], [7.238, 3.66, 6.106], [0.405, 1.994, 6.886], [0.377, 2.351, 10.853], [5.49, 3.464, 13.907], [1.698, 5.361, 7.873], [2.985, 10.008, 11.216], [2.68, 9.256, 8.254], [3.51, 3.881, 10.666], [9.776, 7.339, 14.581], [8.325, 2.115, 10.244], [7.784, 0.582, 7.732], [1.443, 4.853, 6.342], [3.001, 4.612, 5.832], [6.362, 1.221, 11.664], [8.394, 4.509, 5.328], [8.338, 4.94, 8.577], [3.43, 1.327, 7.527], [1.965, 6.646, 8.812], [0.536, 7.417, 8.869], [6.156, 10.172, 11.246], [4.382, 4.26, 8.13], [9.454, 4.285, 9.567], [0.031, 8.687, 7.999], [7.431, 8.528, 7.575], [2.354, 9.714, 9.763], [2.506, 0.984, 11.697], [4.596, 9.858, 11.085], [0.649, 3.451, 6.25], [0.347, 5.81, 5.539], [6.988, 9.744, 9.933], [4.195, 2.248, 6.439], [9.213, 5.822, 5.854], [9.158, 5.789, 7.481], [7.124, 2.681, 11.217], [9.852, 1.128, 6.006], [2.398, 8.909, 12.224], [1.097, 1.669, 12.121], [8.248, 0.815, 6.178], [3.086, 7.684, 8.193], [8.273, 8.459, 6.159], [10.147, 2.132, 8.282], [1.713, 2.7, 14.886], [4.47, 3.282, 9.465], [3.798, 1.894, 8.999], [8.554, 2.066, 16.38], [3.339, 5.769, 12.636], [5.004, 5.941, 10.547], [9.2, 0.637, 20.037], [5.276, 9.474, 20.737], [8.005, 1.691, 17.84], [4.002, 2.331, 21.935], [5.475, 5.794, 20.425], [1.289, 9.05, 18.068], [9.629, 7.516, 19.698], [5.549, 6.6, 16.529], [4.535, 8.378, 13.983], [3.322, 2.92, 14.969], [3.866, 0.609, 16.584], [2.896, 7.357, 21.681], [6.47, 8.262, 15.707], [1.108, 4.007, 20.242], [5.369, 2.261, 20.395], [7.83, 0.594, 21.573], [0.438, 6.004, 20.225], [1.349, 1.258, 15.57], [6.395, 0.221, 16.435], [6.586, 7.727, 13.668], [2.656, 4.01, 21.544], [3.457, 9.312, 22.13], [8.936, 3.472, 19.778], [3.993, 8.066, 16.859], [0.037, 2.205, 20.502], [0.303, 10.278, 14.679], [6.075, 7.743, 21.226], [6.924, 5.582, 21.922], [3.862, 3.914, 19.899], [6.39, 3.98, 20.018], [1.799, 8.879, 15.162], [8.79, 9.116, 21.535], [1.201, 7.952, 20.772], [0.624, 3.866, 17.555], [0.426, 2.033, 18.482], [5.108, 2.111, 15.82], [3.786, 4.33, 17.955], [8.051, 7.216, 21.096], [1.031, 3.952, 15.615], [9.198, 2.264, 22.054], [2.492, 2.94, 17.587], [1.525, 2.34, 22.107], [1.626, 5.766, 21.986], [1.18, 0.348, 20.566], [5.254, 0.704, 14.372], [2.054, 7.544, 16.869], [5.219, 5.774, 18.357], [2.928, 6.322, 15.234], [10.287, 9.444, 19.973], [3.929, 7.384, 20.023], [9.336, 8.93, 14.444], [4.079, 4.748, 14.307], [6.213, 10.151, 22.312], [2.492, 7.562, 13.632], [7.494, 6.354, 19.38], [10.23, 7.145, 16.191], [4.822, 4.604, 16.226], [4.834, 9.596, 15.624], [7.252, -0.218, 18.139], [5.963, 9.005, 18.818], [7.962, 3.908, 21.42], [8.86, 9.118, 18.066], [6.493, 0.533, 20.008], [10.063, 5.479, 18.36], [9.198, 0.935, 15.422], [6.723, 2.347, 21.903], [9.354, 5.64, 21.432], [3.879, 0.535, 20.059], [4.081, 5.622, 21.944], [8.872, 7.052, 17.808], [2.755, 0.731, 21.705], [5.324, 2.727, 17.963], [7.478, 4.408, 13.942], [0.557, 7.01, 13.656], [7.406, 0.817, 13.792], [7.438, 4.06, 18.099], [2.134, 5.692, 17.898], [2.231, 0.705, 17.987], [6.898, 6.899, 11.927], [9.284, 3.483, 16.659], [1.366, 2.778, 13.288], [7.221, 2.617, 15.533]]}, "run_times": ["melt and quench of 2 cells with the learned potential PET-MAD, 64 runs (154 atoms): 1,945 to 4,539 s each on 4 vCPUs (AMD EPYC, Intel Xeon).", "r²SCAN relaxation in VASP, 128 runs (154 atoms): 628 to 22,147 s each on 16 vCPUs (AMD EPYC, Intel Xeon).", "HSE06 single point in VASP, 4 runs (154 atoms): 990 to 1,889 s each on 16 vCPUs (AMD EPYC)."]}